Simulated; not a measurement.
{"formula": "Zn5Se4S", "space_group": "P3m1", "property": "dielectric response", "method": {"name": "r²SCAN perturbation theory, at 0 K", "program": "dft", "known_error": "In our tests against measurements, in r²SCAN, electronic permittivities of main-group and closed-shell compounds were typically 4% too high (65 crystals), and static ones under 20 were 4% off (85, mostly measured at room temperature)."}, "notes": ["The indices and the reflectance, at normal incidence, hold well below the gap and above the vibrations, and the polarisability is by Clausius and Mossotti's relation. A single permittivity is a mean over directions, and the single index and the reflectance follow from the mean electronic permittivity. The principal indices are listed lowest first, and the birefringence is their spread.", "Tensors have x along a and y in the plane of a and b, and a Born tensor is that of the atom at its site's listed position, with a row for each direction of the field. An element's sites are numbered in the structure's order.", "The listed frequencies are harmonic, at Γ and transverse, with each degenerate set given once. Stability away from Γ wasn't calculated.", "The static permittivity is for a cell that keeps its shape, so it leaves out any part from a piezoelectric strain.", "The remaining notes are on the crystal's structure and ground state.", "The gap in r²SCAN is typically 20 to 30% too narrow, by our tests."], "caution": "Some of these results are doubtful; see the notes after them.", "values": {"static_permittivity": 9.16, "electronic_permittivity": 6.12, "ionic_permittivity": 3.04, "refractive_index": 2.47, "principal_refractive_indices": [2.468, 2.468, 2.487], "birefringence": 0.019, "reflectance_below_the_gap": 0.18, "electronic_polarisability_Å3_per_formula_unit": 33.3, "static_permittivity_tensor": [[9.0, 0, 0], [0, 9.0, 0], [0, 0, 9.48]], "electronic_permittivity_tensor": [[6.09, 0, 0], [0, 6.09, 0], [0, 0, 6.18]], "born_charges_e": [{"site": "Zn1", "mean": 2.11, "tensor": [[2.02, 0, 0], [0, 2.02, 0], [0, 0, 2.29]]}, {"site": "Zn2", "mean": 2.12, "tensor": [[2.03, 0, 0], [0, 2.03, 0], [0, 0, 2.31]]}, {"site": "Zn3", "mean": 1.99, "tensor": [[1.96, 0, 0], [0, 1.96, 0], [0, 0, 2.04]]}, {"site": "Zn4", "mean": 1.98, "tensor": [[1.96, 0, 0], [0, 1.96, 0], [0, 0, 2.03]]}, {"site": "Zn5", "mean": 1.98, "tensor": [[1.96, 0, 0], [0, 1.96, 0], [0, 0, 2.03]]}, {"site": "Zn6", "mean": 2.03, "tensor": [[2.0, 0, 0], [0, 2.0, 0], [0, 0, 2.09]]}, {"site": "Zn7", "mean": 2.02, "tensor": [[2.0, 0, 0], [0, 2.0, 0], [0, 0, 2.08]]}, {"site": "Zn8", "mean": 1.98, "tensor": [[1.96, 0, 0], [0, 1.96, 0], [0, 0, 2.03]]}, {"site": "Zn9", "mean": 1.98, "tensor": [[1.96, 0, 0], [0, 1.96, 0], [0, 0, 2.03]]}, {"site": "Zn10", "mean": 1.98, "tensor": [[1.96, 0, 0], [0, 1.96, 0], [0, 0, 2.04]]}, {"site": "Se1", "mean": -1.98, "tensor": [[-1.93, 0, 0], [0, -1.93, 0], [0, 0, -2.07]]}, {"site": "Se2", "mean": -1.98, "tensor": [[-1.95, 0, 0], [0, -1.95, 0], [0, 0, -2.05]]}, {"site": "Se3", "mean": -1.98, "tensor": [[-1.96, 0, 0], [0, -1.96, 0], [0, 0, -2.03]]}, {"site": "Se4", "mean": -1.98, "tensor": [[-1.96, 0, 0], [0, -1.96, 0], [0, 0, -2.02]]}, {"site": "Se5", "mean": -1.98, "tensor": [[-1.94, 0, 0], [0, -1.94, 0], [0, 0, -2.04]]}, {"site": "Se6", "mean": -1.98, "tensor": [[-1.96, 0, 0], [0, -1.96, 0], [0, 0, -2.03]]}, {"site": "Se7", "mean": -1.98, "tensor": [[-1.96, 0, 0], [0, -1.96, 0], [0, 0, -2.03]]}, {"site": "Se8", "mean": -1.98, "tensor": [[-1.96, 0, 0], [0, -1.96, 0], [0, 0, -2.02]]}, {"site": "S1", "mean": -2.17, "tensor": [[-2.09, 0, 0], [0, -2.09, 0], [0, 0, -2.33]]}, {"site": "S2", "mean": -2.17, "tensor": [[-2.09, 0, 0], [0, -2.09, 0], [0, 0, -2.33]]}], "infrared_active_frequencies_cm-1": [22, 22, 39, 40, 49, 51, 51, 52, 54, 59, 62, 97, 100, 135, 142, 167, 167, 180, 206, 207, 207, 207, 208, 208, 209, 210, 211, 218, 224, 232, 238, 239, 244, 244, 245, 249, 319, 330], "permittivity_that_each_adds": [0.0, 0.0, 0.0, 0.0, 0.0, 0.0, 0.0, 0.0, 0.0, 0.0, 0.01, 0.0, 0.0, 0.0, 0.0, 0.01, 0.0, 0.0, 0.91, 0.01, 0.17, 0.0, 0.03, 0.0, 0.1, 0.0, 1.11, 0.03, 0.0, 0.01, 0.01, 0.02, 0.0, 0.51, 0.0, 0.0, 0.1, 0.0], "other_optical_frequencies_cm-1": [], "highest_polar_longitudinal_frequency_cm-1": 330}, "structure": {"cell": {"a": 3.962, "c": 32.532}, "sites": [["Zn", "1a", 0, 0, 0], ["Zn", "1a", 0, 0, 0.1954], ["Zn", "1a", 0, 0, 0.3905], ["Zn", "1a", 0, 0, 0.5936], ["Zn", "1a", 0, 0, 0.7967], ["Zn", "1b", "1/3", "2/3", 0.0934], ["Zn", "1b", "1/3", "2/3", 0.2888], ["Zn", "1b", "1/3", "2/3", 0.4921], ["Zn", "1b", "1/3", "2/3", 0.6952], ["Zn", "1b", "1/3", "2/3", 0.8982], ["Se", "1a", 0, 0, 0.1197], ["Se", "1a", 0, 0, 0.3151], ["Se", "1a", 0, 0, 0.5182], ["Se", "1a", 0, 0, 0.7213], ["Se", "1a", 0, 0, 0.9243], ["Se", "1b", "1/3", "2/3", 0.4166], ["Se", "1b", "1/3", "2/3", 0.6197], ["Se", "1b", "1/3", "2/3", 0.8228], ["S", "1b", "1/3", "2/3", 0.0215], ["S", "1b", "1/3", "2/3", 0.2169]], "relaxed_in": "r²SCAN", "starting_structure": "a calculated one from the Alexandria database"}, "ground_state": {"method": "r²SCAN", "program": "dft", "energy_above_hull_meV_per_atom": 12, "magnetic_order": "none"}, "notes_on_the_results": {"notes": ["The k-mesh may be coarse for the vibrations. It wasn't refined further, since a small error in their forces would change the static permittivity by under 4%.", "Of the 3.04 that the ions add to the mean permittivity, 1.11 comes from the vibration at 211 cm⁻¹ (kinetic energy 54% Zn and 46% Se), 0.91 from that at 206 cm⁻¹ (50% Se and 49% Zn) and 0.51 from that at 244 cm⁻¹ (73% S and 27% Zn). The polar vibrations' mean frequency, weighted by what each adds and taken over inverse squares, is 216 cm⁻¹. That leaves out those under 206 cm⁻¹, which together add only 0.02.", "The lowest optical vibration's kinetic energy is 50% Se and 48% Zn, and the highest one's 79% S and 21% Zn."]}, "run_times": {"this_property": ["r²SCAN DFPT Γ-point phonons, permittivity and Born charges with their ground state (20 atoms, 49 k-points, 162-point k-mesh for the density and further k-points of its own for the field's response): 5.0 min on 16 vCPUs (Intel Xeon)."]}}